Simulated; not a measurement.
{"formula": "CrFeNi2", "space_group": "I-4m2", "property": "relaxed structure and formation energy", "method": {"name": "r²SCAN", "program": "dft", "known_error": "On magnetic metals in our tests, it missed measured formation enthalpies by 0.08 eV per atom and volumes by 2% on average. Its competing phases and elements may have used any of our builds. Put on one zero, their energies agreed within 0.13 meV per atom in nine of ten, but about one magnetic run in fifty ended in another state."}, "notes": ["A learned potential took the relaxation's first steps, and DFT finished it. No distortion of lower symmetry was looked for, except any that an order of spins or orbitals brings, so the crystal may be unstable against one.", "The hull is built from a list of measured and predicted phases of these elements, in the same method. Most of those were relaxed by a learned potential and then loosely by DFT, which in a few left the potential's cell as it was.", "In our tests the cohesive energies of 22 transition metals missed by 0.4 eV per atom on average, and a compound carries its elements' errors in proportion.", "The states at the Fermi level are averaged over about 0.1 eV.", "A label such as Ni1 counts that element's sites, in the structure's order.", "The formation energy is relative to antiferromagnetic bcc Cr, ferromagnetic bcc Fe and ferromagnetic fcc Ni.", "Our list of phases has no other structure of this formula, so none was compared.", "r²SCAN puts the magnetic metals Cr, Fe and Co too low in energy beside many of their compounds, so one that has been made can seem unstable, most of all where that element is among its competing phases. In our tests, the formation energies of CoSb, Co₂P, Zr₂Co, HfCo₂, FeGe, FeSi and Cr₃Si lay about 0.1 to 0.2 eV per atom above measured ones, but those of Pt's alloys with Cr or Fe (CrPt₃, FePt, FePt₃ and Fe₃Pt) lay about as far below.", "r²SCAN can give a metal moments that are too large, or that the real one lacks, and can choose the wrong order."], "values": {"formation_energy_eV_per_atom": 0.012, "energy_above_hull_meV_per_atom": 103, "cohesive_energy_eV_per_atom": 4.35, "band_gap_eV": 0.0, "states_at_fermi_level_per_eV_per_atom": 0.73, "unenhanced_sommerfeld_coefficient_mJ_per_K2_per_mol_of_atoms": 1.71, "density_g_per_cm3": 8.18, "volume_Å3_per_atom": 11.43, "magnetic_order": "ferrimagnetic", "kind_of_order_is_decided_in_this_method": true, "net_moment_μB_per_formula_unit": 0.38, "dimensions_of_bonding": 3, "is_polar": false, "nearest_neighbours_Å": {"Cr–Ni": 2.52, "Fe–Ni": 2.52}, "neighbours": {"Cr": "8 Ni (4 at 2.52 and 4 at 2.53 Å) and 4 Fe at 2.53 Å [cuboctahedron]", "Fe": "8 Ni (4 at 2.52 and 4 at 2.53 Å) and 4 Cr at 2.53 Å [cuboctahedron]", "Ni1": "4 Cr at 2.52 Å, 4 Fe at 2.53 Å and 4 Ni at 2.53 Å [cuboctahedron]", "Ni2": "4 Fe at 2.52 Å, 4 Cr at 2.53 Å and 4 Ni at 2.53 Å [cuboctahedron]"}, "shortest_distances_of_other_pairs_Å": {"Cr–Cr": 3.56, "Fe–Fe": 3.56}, "lowest_mixture_of_other_formulas": [{"formula": "FeNi3", "space_group": "Pm-3m", "share_of_atoms": 0.5, "formation_energy_eV_per_atom": -0.13, "structure_is_from": "the Materials Project"}, {"formula": "FeNi", "space_group": "P4/mmm", "share_of_atoms": 0.25, "formation_energy_eV_per_atom": -0.105, "structure_is_from": "the Materials Project"}, {"formula": "Cr", "share_of_atoms": 0.25}], "energy_above_that_mixture_meV_per_atom": 103}, "structure": {"cell": {"a": 3.562, "c": 7.207}, "sites": [["Cr", "2a", 0, 0, 0], ["Fe", "2c", 0, 0.5, 0.25], ["Ni", "2b", 0, 0, 0.5], ["Ni", "2d", 0, 0.5, 0.75]], "relaxed_in": "r²SCAN", "before_relaxation": {"source": "a calculated one from the Alexandria database", "space_group": "I-4m2", "cell": {"a": 3.573, "c": 7.106}, "sites": [["Cr", "2a", 0, 0, 0], ["Fe", "2c", 0, 0.5, 0.25], ["Ni", "2b", 0, 0, 0.5], ["Ni", "2d", 0, 0.5, 0.75]]}}, "run_times": {"relaxation_and_ground_state": ["The learned potential PET-OMat, first guess at the structure, which DFT may not use (4 atoms): 12 s on 4 vCPUs (AMD EPYC).", "r²SCAN single point, 11 runs: from 9 s (4 atoms, 972 k-points, light settings) to 71 s (8 atoms, 486 k-points, spin-polarised, light settings) on 4 vCPUs (Intel Xeon), summing to 4.2 min.", "r²SCAN single point, 10 runs (spin-polarised): from 10 s to 27 s (both of those: 8 atoms, 512 k-points, light settings) on 16 vCPUs, summing to 2.4 min.", "r²SCAN relaxation, 4 runs (4 atoms, 864 k-points, spin-polarised): from 20 s (2 steps) to 60 s (9 steps) on 4 vCPUs (Intel Xeon), summing to 2.5 min.", "r²SCAN relaxation, 7 runs (spin-polarised): from 14 s (8 atoms, 384 k-points, 8 steps) to 27 s (8 atoms, 432 k-points, 5 steps) on 16 vCPUs, summing to 2.5 min.", "r²SCAN single point with band energies (4 atoms, 4,800 k-points, bands at 392 k-points, spin-polarised): 14 s on 16 vCPUs (AMD EPYC).", "Together these used 1.8 vCPU-hours."]}}